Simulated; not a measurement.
{"formula": "Ba3Bi4O12", "space_group": "Im-3m", "property": "surface energy and work function", "of": {"face": "(3 1 0)", "terminations": ["2 O, with O at 0.46 Å beneath it as cut", "2 O, with Ba2Bi2O2 at 0.65 Å beneath it as cut"]}, "method": {"name": "r²SCAN on a slab", "program": "dft", "known_error": "In our r²SCAN tests, work functions were 0.2 eV too low on average and up to 0.7 (37 faces of 16 crystals), and five elements' mean surface energies within 21% of measurement; compounds' are untested."}, "notes": ["The surface stress is rough: in our test on one face of a metal, it went from 0.8 to 1.9 N/m with the mesh and the thickness.", "The cut parts a slightly buckled plane of atoms, and a face that ends in the whole plane can have very different values.", "The cut breaks 16.4 Ba–O (2.89 to 3.03 Å) and 6.9 Bi–O (2.14 Å) bonds per nm², for the two new faces together.", "The slab's two sides differ, so its energy and stress are their means, and any pair of numbers is in the order of the terminations.", "The slab is bare and stoichiometric. A learned potential (PET-OMat) chose its cut and starting positions, from which r²SCAN relaxed it, with its middle held. A reconstruction may have been missed, and no other thickness was tried.", "The values leave out spin–orbit coupling."], "caution": "Some of these results are doubtful; see the notes after them.", "values": {"mean_surface_energy_J_per_m2": 0.8, "work_function_eV": [4.98, 4.78], "mean_tensile_surface_stress_averaged_over_directions_N_per_m": 0.8, "outer_atoms_move_out_from_slab_middle_A": [{"O": -0.17}, {"O": -0.26}]}, "structure": {"cell": {"a": 8.556}, "sites": [["Ba", "6b", 0, 0.5, 0.5], ["Bi", "8c", 0.25, 0.25, 0.25], ["O", "24h", 0, 0.2612, 0.2612]], "relaxed_in": "r²SCAN", "starting_structure": "a calculated one from the Alexandria database", "slab": {"atoms": 76, "thickness_A": 10.8, "surface_cell": {"a": 8.56, "b": 14.19, "gamma": 107.5}}}, "ground_state": {"method": "r²SCAN", "program": "dft", "energy_above_hull_meV_per_atom": 21, "magnetic_order": "none"}, "notes_on_the_results": {"notes": ["The final run, on a finer mesh than the relaxation's, leaves forces of up to 0.08 eV/Å, so the moves are rough.", "Another cut of this face gives 0.83 J/m², as the mean of its two sides.", "The remaining notes are on the crystal's structure and ground state.", "The crystal's relaxation began in space group Im-3 with 19 atoms in the primitive cell, and ended within 0.03 Å of the higher symmetry of space group Im-3m.", "By the formula's charges, its Bi has a partly filled s shell, so in the real crystal those ions may split into two valences and open a gap. In our tests BaBiO₃, SrBiO₃ and BiO₂ were metals with one Bi site, but had gaps in lower forms with two."]}, "run_times": {"this_property": ["The learned potential PET-OMat, first guess at the structure, which DFT may not use (19 atoms): 8 s on 4 vCPUs (Intel Xeon).", "The learned potential PET-OMat, screening and relaxations of candidate slabs, 4 runs: from 71 s (at most 112 atoms, 1 face) to 6.5 min (at most 112 atoms, 6 faces) on 16 vCPUs (AMD EPYC), summing to 12 min.", "r²SCAN relaxation in a fixed cell, 6 runs (cell with vacuum): from 32 s (38 atoms, 25 k-points, 6 steps) to 8.8 min (76 atoms, 15 k-points, 7 steps) on 16 vCPUs, summing to 15 min.", "r²SCAN single point, 9 runs: from 33 s (19 atoms, 672 k-points) to 3.1 min (38 atoms, 64 k-points, cell with vacuum) on 16 vCPUs, summing to 15 min.", "r²SCAN single point with band energies (76 atoms, 28 k-points, bands at 17 k-points, cell with vacuum): 10 min on 16 vCPUs (Intel Xeon).", "Together these used 14 vCPU-hours.", "These runs were for 6 cuts of its faces together."]}}